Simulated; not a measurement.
{"formula": "Ti2VMn5B2", "space_group": "P4/mbm", "property": "magnetocrystalline anisotropy and orbital moments", "method": {"name": "r²SCAN with spin–orbit coupling, in the projected form, by second variation, summed by tetrahedra, without the spins' canting", "program": "dft", "known_error": "On 20 ferromagnetic metals in our tests, given their measured structures and orders, it had the measured easy direction for 16 and the anisotropy constant within a factor of two for 10, but another order can reverse its sign. r²SCAN has no unique form for spins that can tilt. On 60 random magnets with small cells, in the DFT code but with smearing, older PAW data and coarser k-meshes, the spin–orbit part in its multicollinear form, which we trust less, differed from the projected form's by a median of 21%, and had the other sign for 6."}, "notes": ["The anisotropy field is 2K/M, the magnetic hardness is √(K/μ₀M²), and the bound on the energy product is for a coercivity as large as that field.", "The anisotropy is for 0 K, and includes the dipolar energy. We haven't tested the orbital moments against measurements.", "The remaining notes are on the crystal's structure and ground state.", "r²SCAN can give a metal moments that are too large, or that the real one lacks, and can choose the wrong order."], "structure": {"cell": {"a": 8.732, "c": 3.003}, "sites": [["Ti", "4g", 0.167, 0.667, 0], ["V", "2a", 0, 0, 0], ["Mn", "2c", 0, 0.5, 0.5], ["Mn", "8j", 0.0699, 0.2134, 0.5], ["B", "4g", 0.3771, 0.8771, 0]], "relaxed_in": "r²SCAN", "starting_structure": "a calculated one from the Alexandria database"}, "values": {"anisotropy_constant_MJ_per_m3": 0.34, "anisotropy_energy_meV_per_magnetic_atom": 0.04, "easy_axis": "c", "direction_is_clear_of_the_k_point_error": true, "anisotropy_field_T": 1.2, "magnetic_hardness_parameter": 0.95, "bound_on_the_energy_product_kJ_per_m3": 93, "spin_magnetisation_T": 0.68, "orbital_moments_μB": {"spins along c": {"Ti": -0.008, "V": -0.016, "Mn1": 0.024, "Mn2": 0.017}, "spins along a": {"Ti": -0.008, "V": -0.019, "Mn1": 0.016, "Mn2": 0.012}}}, "ground_state": {"method": "r²SCAN", "program": "dft", "energy_above_hull_meV_per_atom": 61, "magnetic_order": "ferrimagnetic"}, "notes_on_the_results": {"notes": ["In the calculated order, spins are opposed in all of the Mn2–V pairs at 2.47 Å and in none of the Mn1–Mn2 pairs at 2.58 Å. An element's sites are numbered as they come in the structure. The real crystal's pattern can be another.", "Spin–orbit coupling is added to the collinear state by second variation. In r²SCAN the spin moments within atomic spheres are Ti −0.58, V −1.41, Mn1 0.66, Mn2 2.29, B −0.18 μB. The magnetic atoms are taken to be those of V, Mn1 and Mn2.", "The easy axis is c. Spins at right angles to it, along a, cost 0.040 meV per magnetic atom more, so K = 0.339 MJ/m³, to within about 0.009 from the k-points and how they are summed.", "In meV per magnetic atom, the energy along a less that along c is made of +0.042 from spin–orbit coupling in second variation with smearing, +0.002 from removing the smearing and −0.003 from the dipolar fields between the atoms (without a sample's shape). Half the change in each element's spin–orbit energy is Ti +0.006, V −0.004, Mn +0.040, B +0.000. That splits what two elements cause together equally between them, and would add up to the first part if second order were exact.", "Orbital moments are means over a site's atoms, projected on orthogonalised (Löwdin) atomic orbitals, in second variation, and positive where parallel to the atom's spin.", "The dipolar part is summed over the spin density of the run without spin–orbit coupling. It leaves out each atom's field on itself, taking an atom to be all the points that lie nearest to it.", "In its projected form, r²SCAN sees the spin density only along the direction that is being tested, so a tilt of the spins away from that direction has no exchange field. Symmetry lets the spins cant when they lie along some of these directions. The projected form leaves out the energy of that canting, which can exceed the whole anisotropy, and reverse its sign.", "The finest k-mesh has 1,296 points. The directions' energies are summed on it by tetrahedra, which have no smearing but converge more slowly with the k-mesh. The density, the spin and orbital moments and the elements' shares have a Gaussian smearing of 0.1 eV. The PAW data and the cutoff, of 528 eV, are the defaults of the DFT code."]}, "run_times": {"this_property": ["r²SCAN single point (20 atoms, 162 k-points, spin-polarised): 43 s on 8 vCPUs (Intel Xeon).", "NumPy and SciPy, dipolar sum over the spin density: 15 s on 8 vCPUs (Intel Xeon).", "r²SCAN single point with force-theorem magnetic anisotropy, continued from the converged state (20 atoms, 162 k-points, 1,296-point k-mesh for the non-self-consistent bands, spin-polarised): 9.0 min on 8 vCPUs (Intel Xeon).", "Together these used 80 vCPU-minutes."]}}